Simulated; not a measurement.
{"formula": "C4H16Cl6N2Ti", "space_group": "Pnnm", "property": "relaxed structure and formation energy", "method": {"name": "r²SCAN+rVV10", "program": "dft", "known_error": "On molecular and organic crystals with hydrogen in our tests, none with a Hubbard U, it put 14 formation energies 0.1 eV per atom below their measured enthalpies, and made volumes 5% too small, on average. Its competing phases and elements may have used any of our builds. Put on one zero, their energies agreed within 0.13 meV per atom in nine of ten, but about one magnetic run in fifty ended in another state."}, "notes": ["The hull is built from a list of measured and predicted phases of these elements, in the same method. Most of those were relaxed by a learned potential and then loosely by DFT, which in a few left the potential's cell as it was.", "In our tests the cohesive energies of 22 transition metals missed by 0.4 eV per atom on average, and a compound carries its elements' errors in proportion.", "The formation energy leaves out zero-point energy, which matters with so much hydrogen, and in our tests those of compounds rich in N–H bonds lay 0.06 to 0.19 eV per atom below their measured enthalpies.", "The cohesive energy is relative to free atoms, and not to free molecules.", "An organic compound can lie far above the hull and still keep, since its bonds change only over high barriers.", "The groups are judged by their atoms' distances, and leave out bonds to metals.", "A label such as H1 counts that element's sites, in the structure's order.", "Our list of phases has no other structure of this formula, so none was compared.", "In a crystal of molecules, the gap in r²SCAN+rVV10 was typically 35 to 45% narrower than by G₀W₀ in our tests."], "structure": {"cell": {"a": 7.136, "b": 14.124, "c": 6.953}, "sites": [["N", "4g", 0.3215, 0.3654, 0], ["H", "4g", 0.0555, 0.4291, 0], ["H", "4g", 0.4339, 0.7168, 0], ["H", "8h", 0.0715, 0.32, 0.1283], ["H", "8h", 0.1284, 0.7333, 0.3725], ["H", "8h", 0.136, 0.9039, 0.3824], ["Ti", "2a", 0, 0, 0], ["C", "4g", 0.1144, 0.3583, 0], ["C", "4g", 0.4157, 0.272, 0], ["Cl", "4g", 0.1734, 0.8584, 0], ["Cl", "8h", 0.1973, 0.0618, 0.2397]], "relaxed_in": "r²SCAN+rVV10", "before_relaxation": {"source": "a measured one from the Crystallography Open Database", "space_group": "Pnnm", "cell": {"a": 7.22, "b": 14.284, "c": 7.033}, "sites": [["N", "4g", 0.3154, 0.3634, 0], ["H", "4g", 0.06, 0.425, 0], ["H", "4g", 0.457, 0.724, 0], ["H", "8h", 0.075, 0.33, 0.102], ["H", "8h", 0.134, 0.743, 0.401], ["H", "8h", 0.159, 0.899, 0.401], ["Ti", "2a", 0, 0, 0], ["C", "4g", 0.1122, 0.3626, 0], ["C", "4g", 0.4052, 0.2717, 0], ["Cl", "4g", 0.1751, 0.8618, 0], ["Cl", "8h", 0.1902, 0.0623, 0.2367]]}}, "values": {"formation_energy_eV_per_atom": -0.66, "energy_above_hull_meV_per_atom": 60, "cohesive_energy_eV_per_atom": 3.78, "band_gap_eV": 2.54, "gap_is_direct": true, "least_direct_gap_eV": 2.54, "density_g_per_cm3": 1.67, "volume_Å3_per_atom": 12.08, "magnetic_order": "none", "covalent_groups_of_non_metals_per_formula_unit": {"C2H8N": 2}, "dimensions_of_bonding": 0, "is_polar": false, "nearest_neighbours_Å": {"N–H": 1.03, "H–C": 1.08, "Ti–Cl": 2.35}, "neighbours": {"N": "2 H at 1.03 Å (105° apart) and 2 C at 1.48 Å (C–N–C 113°)", "H1, H2, H3 and H4": "1 C at 1.08 to 1.09 Å", "H5": "1 N at 1.03 Å, facing 1 Cl at 2.48 Å (N–H···Cl 138°)", "Ti": "6 Cl at 2.35 Å [TiCl₆ octahedron]", "C1 and C2": "3 H at 1.08 to 1.09 Å and 1 N at 1.48 Å", "Cl1 and Cl2": "1 Ti at 2.35 Å"}, "lowest_mixture_of_other_formulas": [{"formula": "(NH4)2TiCl6", "space_group": "P-3m1", "share_of_atoms": 0.586, "formation_energy_eV_per_atom": -1.077, "structure_is_by_analogy": true}, {"formula": "CH4", "space_group": "I-43m", "share_of_atoms": 0.345, "formation_energy_eV_per_atom": -0.258, "structure_is_from": "the Materials Project"}, {"formula": "C", "share_of_atoms": 0.069}], "energy_above_that_mixture_meV_per_atom": 60}, "measured": ["Measured at an unlisted temperature: a = 7.220 Å, b = 14.284 Å and c = 7.033 Å (Zeitschrift für Naturforschung B 58, 410, 2003; COD 7223716). The relaxed volume is 3.4% smaller. In the measured cell, the relaxed fractional coordinates put every atom but H within 0.08 Å of its measured place, and every H within 0.25 Å. A measured place of H is often rough, above all where it was found with X-rays, which hardly see H and put it too near the atom that it is bonded to.", "Measured: volume 12.51 Å³/atom (diffraction)."], "notes_on_the_results": {"notes": ["DFT reaches this structure both by itself and after a learned potential has taken the relaxation's first steps. No distortion of lower symmetry was looked for, except any that an order of spins or orbitals brings, so the crystal may be unstable against one.", "The strongest bonds, judged by their lengths, form separate C₂H₈N and TiCl₆ groups, and the shortest contact between those is H–H at 2.15 Å. That joins two of one kind of part, and not parts of different kinds. Between atoms other than H it is N–Cl at 3.31 Å.", "The formation energy is relative to N₂ molecules, H₂ molecules, ω-Ti (lower in r²SCAN+rVV10 than its usual form), graphite and Cl₂ molecules.", "The relaxed crystal is itself among the listed phases, one from the Materials Project, and the Materials Project or the COD lists a sample in its space group.", "No moments survive from a start with parallel spins.", "The band gap is direct, at Γ."]}, "run_times": {"relaxation_and_ground_state": ["The learned potential PET-MAD, first guess at the structure, which DFT may not use (58 atoms): 25 s on 4 vCPUs (Intel Xeon).", "r²SCAN+rVV10 single point, 2 runs (58 atoms, 18 k-points, spin-polarised): 14 to 16 s each on 16 vCPUs (AMD EPYC).", "r²SCAN+rVV10 relaxation, 4 runs (58 atoms): from 13 s (8 k-points, 6 steps) to 25 s (18 k-points, 11 steps) on 16 vCPUs (AMD EPYC), summing to 72 s.", "r²SCAN+rVV10 single point with band energies, 2 runs (58 atoms, 18 k-points): 8 s (bands at 4 k-points) and 19 s (bands at 36 k-points) on 16 vCPUs (AMD EPYC).", "Together these used 36 vCPU-minutes."]}}